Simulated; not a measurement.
{"formula": "OsSb2", "space_group": "Pnnm", "property": "an insulator's gap by self-consistent GW, with excitons in the screening", "method": {"name": "QSGW with the vertex, starting from the crystal as relaxed in r²SCAN", "program": "VASP 6.6.1; our DFT code", "as_run": ["QSGW with the vertex, by VASP on top of our DFT code's G₀W₀, on the structure that r²SCAN relaxed in our DFT code, without spin–orbit coupling or phonons. Starting from HSE06, the levels and orbitals are iterated in both G and the screening, first plainly and then with the attraction between electrons and holes in the screening."], "by_quantity": ["band gap, least direct gap: QSGW with the vertex"], "in_general": "Quasiparticle self-consistent GW, with a vertex that adds the attraction between electrons and holes to its screening, and so removes most of plain QSGW's excess. A like method missed measured gaps by 0.3 eV on average over 101 crystals (Großmann and colleagues, 2025). Spin–orbit coupling and phonons, which both narrow gaps, are left out. Our DFT code calculates the first step and VASP the further cycles. Our own scripts extrapolate the first step in plane waves and k-points, add the cycles' change, corrected for their coarse mesh, and interpolate onto denser bands."}, "notes": ["QSGW with the vertex, by VASP on top of our DFT code's G₀W₀, on the structure that r²SCAN relaxed in our DFT code, without spin–orbit coupling or phonons. Starting from HSE06, the levels and orbitals are iterated in both G and the screening, first plainly and then with the attraction between electrons and holes in the screening.", "The attraction between electrons and holes makes the electrons screen more strongly, and that is what narrows the gap."], "structure": {"cell": {"a": 5.967, "b": 6.723, "c": 3.243}, "sites": [["Os", "2a", 0, 0, 0], ["Sb", "4g", 0.1819, 0.3589, 0]], "relaxed_in": "r²SCAN", "starting_structure": "a measured one from the Crystallography Open Database"}, "values": {"band_gap_by_QSGW_with_the_vertex_in_eV": 0.52, "least_direct_gap_by_QSGW_with_the_vertex_in_eV": 1.09}, "notes_on_the_results": {"notes": ["Band gap by QSGW with the vertex: 0.52 eV, indirect, from the zone-boundary point k = (0.5, 0.5, 0.5) to a point near k = (0, 0, 0.25). The least direct gap is 1.09 eV, at a point near k = (0, 0.23, 0.25). Here k is in the reciprocal axes of the conventional cell.", "Between the two edge states HSE06 gives a gap of 0.82 eV, one step of GW from it gives 0.79, QSGW gives 0.62 and QSGW with the vertex gives 0.52.", "Spin–orbit coupling widens r²SCAN's gap by 0.06 eV, which isn't included."], "on_the_method": {"caveats": ["The vertex's step is from 12 k-points, with 18 filled bands and 46 empty ones. The numerical error is about ±0.21 eV, its largest part from the wide broadening with which the cycles were run."], "uncertainty_of_the_calculation": {"band gap": "0.21 eV"}}}, "run_times": {"this_calculation": ["Our DFT code, G₀W₀@HSE06 quasiparticle energies with their ground state, 2 runs (6 atoms, 341 bands, 100 eV screening cutoff): 27 s (54 k-points) and 33 s (128 k-points) on 16 vCPUs.", "Our DFT code, G₀W₀@r²SCAN quasiparticle energies with their ground state, 4 runs (6 atoms, 6 k-points): from 7 s (341 bands, 100 eV screening cutoff) to 47 s (1,296 bands, 260 eV screening cutoff) on 4 vCPUs (Intel Xeon), summing to 83 s.", "Our DFT code, r²SCAN single point with band energies, 3 runs (6 atoms, 168 k-points): from 4 s (bands at 1 k-point) to 10 s (bands at 38 k-points) on 4 vCPUs, summing to 23 s.", "Our DFT code, r²SCAN+SOC single point with band energies (6 atoms, 108 k-points, with a search for the band edges over many further k-points): 9 s on 16 vCPUs (AMD EPYC)."]}}